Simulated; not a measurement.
{"formula": "PbCd2CoF8", "space_group": "P2/m", "property": "effective masses", "method": {"name": "r²SCAN+U without spin–orbit coupling or phonons, as the bare bands' conductivity masses, averaged over each edge's carriers at 300 K", "program": "The DFT code and BoltzTraP2 26.3.1"}, "notes": ["A carrier's mass is the harmonic mean over directions.", "The distance to the next band is the least at one k-point, among the states within 0.1 eV of the edge.", "Spin–orbit coupling on its heavy atoms can change the masses markedly.", "The moments are held in their order, which a real crystal may have lost at 300 K. Another order, even of nearly the same energy, can halve or double a heavy mass.", "These masses can depend strongly on the U, and with the same U two codes differed by a quarter in one of our tests. Real carriers in such a crystal may hop as small polarons, which are left out.", "The remaining notes are on the crystal's structure and ground state.", "In our tests on five chlorides and bromides, the gap in r²SCAN with a U was up to 1.5 eV too narrow. We have tested no fluoride, whose gap may be several eV too narrow.", "With spin–orbit coupling a gap in r²SCAN+U is usually too narrow, so it needn't be nearer the real one than the gap without.", "r²SCAN+U can choose the wrong magnetic order, or give one to a crystal that really has none."], "caution": "Some of these results are doubtful; see the notes after them.", "values": {"electron_mass_mₑ": 1.1, "electron_masses_by_direction_mₑ": {"along a": 0.71, "normal to the ab plane": 1.3, "along b": 2.1}, "electron_density_of_states_mass_mₑ": 2.0, "effective_density_of_conduction_states_at_300_K_per_cm3": 7e+19, "distance_to_the_next_conduction_band_of_its_spin_eV": 0.51, "hole_mass_mₑ": 3.4, "hole_masses_by_direction_mₑ": {"along b": 2.5, "at 14° from [101]": 4.0, "at 20° from the normal to the bc plane": 4.4}, "hole_density_of_states_mass_mₑ": 3.3, "effective_density_of_valence_states_at_300_K_per_cm3": 1.5e+20, "distance_to_the_next_valence_band_of_its_spin_eV": 0.35}, "structure": {"cell": {"a": 3.948, "b": 7.517, "c": 5.418, "beta": 86.74}, "sites": [["Pb", "1a", 0, 0, 0], ["Cd", "2l", 0.5, 0.2665, 0.5], ["Co", "1b", 0, 0.5, 0], ["F", "2m", 0.5127, 0, 0.7269], ["F", "2n", 0.4621, 0.5, 0.7689], ["F", "4o", 0.023, 0.2801, 0.2501]], "relaxed_in": "r²SCAN+U (U = 2.3 eV on Co)", "starting_structure": "a calculated one from the Alexandria database"}, "ground_state": {"method": "r²SCAN+U", "program": "dft", "energy_above_hull_meV_per_atom": 53, "magnetic_order": "antiferromagnetic"}, "notes_on_the_results": {"notes": ["HSE06 puts a band edge in another valley, so the masses may differ from these.", "The magnetic cell is twice as large as the crystal's primitive cell. That folds the bands, so the next band can be the same one, brought from another wavevector.", "The remaining notes are on the crystal's structure and ground state.", "The crystal's relaxation moved far from the starting structure."], "on_the_method": {"known_error": "We have no test on magnets or on bands as narrow as its holes', whose masses depend strongly on the functional and the U, and whose real carriers often hop as small polarons."}}, "run_times": {"this_property": ["r²SCAN+U single point with band energies, 5 runs (24 atoms, 128 k-points, spin-polarised): from 51 s (bands at 56 k-points) to 3.0 min (bands at 320 k-points) on 16 vCPUs (Intel Xeon), summing to 12 min.", "BoltzTraP2, band interpolation and Boltzmann transport (24 atoms, 8 bands, 563 irreducible k-points): 8 s on 4 vCPUs (AMD EPYC).", "Together these used 3.1 vCPU-hours."]}}